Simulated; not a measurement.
{"fragment": "CHCO", "formula": "C2HO", "face": "Rh(111)", "about": "Part of a network of reactions for the thermal atomic layer deposition of Rh on itself. The slab was cut from the crystal at rev-vdW-DF2's lattice (a = 3.811 Å), and is 6.6 Å thick, with its lowest 50% of atoms held. In rev-vdW-DF2's tests of this slab with Cl, CO and an adatom, a finer k-mesh than the energies' moved an energy of adsorption by up to 0.01 eV (0.6%), a wider cell (where the site was the same) by 0.04 eV (2.1%), and more held layers by 0.06 eV (3.0%), where the percentages are of those energies' mean size. The clean slab has no moment in rev-vdW-DF2, but r²SCAN+rVV10 has a magnetic state that is 3 meV an atom lower, which isn't used.", "method": "Plane-wave PAW DFT. rev-vdW-DF2 made the structures and vibrations, from starts that learned potentials proposed, and r²SCAN+rVV10, optB88-vdW and RPBE are single points on those structures. optB88-vdW is close kin to rev-vdW-DF2, so their agreement shows little, and RPBE has no dispersion, so it binds large fragments too weakly. A star marks what is adsorbed. Each fragment is alone in its cell on a clean face, where a film that grows is crowded and rough. Energies are electronic, with no zero-point energy unless they say so. The slab is Rh64, with its lowest 32 atoms held, in a cell of 1.01 nm² by 22.5 Å, with a dipole correction. Its k-mesh is 2×2 shifted for structures and 3×3 shifted for energies, which are extrapolated from a Gaussian smearing of 0.2 eV. Each energy had a search for lower electronic states. rev-vdW-DF2's also tested for a magnet, and the other methods have spin only where it found one. Free molecules and solids were relaxed in rev-vdW-DF2 too, in cells and meshes of their own, and each method has one cutoff for them and the slab. Atoms count as bonded within 1.22 times the sum of their covalent radii plus 0.1 Å, and hollows of different stacking aren't told apart. Wavenumbers are with the slab held still, so by the reduced mass the stretch of a bond to one of its atoms is too low, by up to about half where that atom is much the lighter.", "search": "The learned potential PET-MAD relaxed 48 starts, which were made by docking it at random sites. It then tried 32 changes to the lowest. Another learned potential relaxed 96 more starts. DFT relaxed 3 of the proposed structures.", "known_errors": ["Against 9 binding energies of H, O and small molecules on Ru, Rh and Ir, derived from measurements, the mean absolute error was 0.33 eV (29% of the mean size) in rev-vdW-DF2, 0.49 (43%) in r²SCAN+rVV10, 0.33 (29%) in optB88-vdW and 0.29 (25%) in RPBE. In rev-vdW-DF2, all of them were too strong. RPBE's error is mostly that of NH₃ and two alkanes, which it binds too weakly or not at all. In rev-vdW-DF2, 7 differences between them of over 0.2 eV (0.61 on average) were 25% off, and 100% had the right sign. So rev-vdW-DF2 missed our pass mark (0.2 eV and 25%, with differences under 50% off and 85% right in sign). Trends between faces are barely tested. No measured case had a halogen, a precursor or a large ligand, or was on Mo or a compound.", "A random 75 early fragments were searched again, about three times as hard and from another seed. In rev-vdW-DF2 that found a state over 0.1 eV lower (3% of a mean formation energy) in 6 of them, by at most 0.8 eV. The larger ones among them had had about 50 to 65 starts on PET-MAD, where later ones have 112."], "formation_energy_eV": {"reaction": "2 CH4(g) + H2O(g) → CHCO* + 4.5 H2(g)", "rev-vdW-DF2": 2.44, "r²SCAN+rVV10": 2.7, "optB88-vdW": 2.41, "RPBE": 3.26, "range": "0.85 eV, 31% of their mean size (0.29 eV without RPBE)", "signs": "agree"}, "in_rev-vdW-DF2": {"bonded": "C to 2 Rh; C to 1 Rh", "bonds_to_the_slab_Å": {"C1–Rh(s)": [2.04, 2.04], "C3–Rh(s)": [2.04]}, "own_bonds_Å": {"C1–H2": 1.1, "C1–C3": 1.45, "C3–O4": 1.2}, "bader_charge_e": -0.32, "bader_charges_e": {"C1": -0.23, "H2": 0.08, "C3": 0.85, "O4": -1.03}, "work_function_eV": {"clean": 5.43, "with_it": 5.65}, "d_band_centre_of_the_bonded_atoms_when_clean_eV": -1.77, "largest_move_of_a_slab_atom_Å": 0.11, "wavenumbers_cm-1": "51 135 194 345 421 494 603 704 914 1024 1700 2968", "poses_and_their_eV_above_it_on_the_structures_mesh": [["C to 2 Rh; C to 1 Rh", 0.0], ["C to 2 Rh; C to 1 Rh", 0.03], ["C to 3 Rh (×2); O to 1 Rh", 0.12]], "structure_Å": "C1 0.00 0.00 1.61; H2 -0.01 -0.73 2.44; C3 0.02 1.41 1.94; O4 0.04 2.07 2.94; Rh(s) -1.36 -0.10 0.09; Rh(s) 1.36 -0.10 0.09; Rh(s) 0.00 2.30 0.11"}, "run_times": ["a search for a fragment's poses with the learned potential PET-MAD (68 atoms): 162 s on 16 vCPUs (AMD EPYC).", "relaxations with a learned potential, and not DFT (68 atoms): 22 s on one shared H100.", "rev-vdW-DF2 relaxation of a slab, 4 runs (64 to 68 atoms): 27 to 92 s each on 16 vCPUs (AMD EPYC).", "rev-vdW-DF2 single point on a slab, with a search for lower electronic states, 3 runs (64 to 68 atoms): 21 to 254 s each on 16 vCPUs (AMD EPYC).", "r²SCAN+rVV10 single point on a slab, with a search for lower electronic states, 2 runs (64 to 68 atoms): 103 to 167 s each on 16 vCPUs (AMD EPYC).", "optB88-vdW single point on a slab, with a search for lower electronic states, 2 runs (64 to 68 atoms): 43 to 65 s each on 16 vCPUs (AMD EPYC).", "RPBE single point on a slab, with a search for lower electronic states, 2 runs (64 to 68 atoms): 26 to 35 s each on 16 vCPUs (AMD EPYC).", "rev-vdW-DF2 force constants of an adsorbate by finite differences in the DFT code (68 atoms): 226 s on 16 vCPUs (AMD EPYC)."]}